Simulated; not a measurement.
{"molecule": "Ga(NH3)", "what": "The cross section and rate for the ionisation of amminegallium by electrons, with its polarisability, in the gas", "formula": "H3GaN", "ligands": {"NH3": "ammine"}, "about": "Each species is calculated as one molecule in vacuum, in its lowest form found. Molecules are chosen to fill series, and some have never been made.", "series": ["The ions of M(NH3), in the gas", "The ions of GaL (L neutral), in the gas", "The ions of GaHₙ(NH3), in the gas", "The ions of GaMeₙ(NH3), in the gas", "The ions of GaClₙ(NH3), in the gas"], "method": {"structure": "The lowest form found of the neutral, a doublet, from starts that the learned potential OrbMol-v2 proposed. It was relaxed in ωB97X-D3(BJ), in PySCF.", "cross_section": "The binary-encounter-Bethe (BEB) model of Kim and Rudd (Phys. Rev. A 50, 3954), a formula with no fitted constant, on the binding and kinetic energies of Hartree–Fock orbitals from PySCF 2.15.1. Those are in def2-TZVP. The level with the largest share (100%) of the orbital that ωB97X-D3(BJ)'s ion lacks is moved to ωB97M-V's vertical ionisation energy, as is any that lies above that, and the others keep Hartree–Fock's energies, which are often too deep. The rates depend strongly on those levels, so they're rougher than the peak. It's the total over all the ions that a collision gives, but leaves out excitation followed by autoionisation. Orbitals of like energies are listed together. Atoms beyond Ne have that basis uncontracted, and SBKJC core potentials, after Huo and Kim (Chem. Phys. Lett. 319, 576). Ionisation from those cores is left out.", "on_G₀W₀'s_levels": "The same sum, on ωB97X-D3(BJ)'s orbitals in that basis, with their binding energies from PySCF's G₀W₀ (density-fitted, by analytic continuation), and with no level moved. Each estimates a band of the photoelectron spectrum, without spin–orbit coupling, though beyond about 20 eV a real band often breaks up into satellites. Levels that DFT puts deeper than 40 eV only keep DFT's energies, and are marked so. A level's make-up is Löwdin's, in the free atoms' orbitals. Each spin has levels of its own, which only roughly stand for the ion's multiplets.", "dipole_and_polarisability": "ωB97M-V without its VV10 term, in PySCF, with all electrons in x2c-TZVPPall and diffuse functions. The polarisability is the electronic part alone, from the dipole in small static fields."}, "checks_against_measurements": ["On 13 measured peak cross sections of main-group molecules (etchants, CO2 and halides of Si, Ga, Ge and Sn), BEB on Hartree–Fock's levels is off by a mean of 1.54 Å² (20.6%), and it misses the limits that were set beforehand (20% in values, 50% in their differences, and 85% of those with the right sign). Its mean signed error is -9.8%, and its largest is 3.71 Å². Its differences between related molecules are 38% off, and 10 of the 11 that are clearly not zero have the right sign. On those 13, BEB on G₀W₀'s levels is off by 22.7%, and misses the limits too. On 7 more (alcohols, oxides of nitrogen and C2H2), which are too few to judge, the two are off by 12.5% and 20.6%, or 16.1% and 19.5% with a rough value for SiMe4.", "The rates, and the cross sections away from the peak, aren't checked.", "On 240 measured photoelectron bands up to 20 eV, of 50 small closed-shell molecules with no metal (matched in order), G₀W₀ is off by a mean of 0.24 eV (1.6%) and at most 1.0 eV, which passes the limit of 3% that was set beforehand. On 58 measured first bands of closed shells, many with heavy atoms, G₀W₀ is off by a mean of 0.15 eV (1.3%) and at most 0.5 eV, which passes the limit of 3% that was set beforehand. Radicals' aren't checked.", "On 16 measured polarisabilities (of hydrides, halides, three metallocenes and OsO4), ωB97M-V is off by a mean of 0.31 Å³ (3.6%), which passes the limit of 6% that was set beforehand, as do its trends. It had no case like this one, so this counts as unchecked."], "vertical_ionisation_energy_eV": {"ωB97M-V": 4.91, "PBE0-D3(BJ)": 5.02, "r²SCAN-D4": 5.12, "B2GP-PLYP-D3(BJ)": 4.93, "CCSD(T)": 4.97}, "Hartree–Fock_orbitals_[binding_eV,kinetic_eV,electrons]": [[4.9, 12.6, 1, "moved to the ionisation energy"], [9.0, 22.6, 1], [10.2, 26.0, 1], [14.2, 37.3, 1], [14.6, 33.4, 1], [18.6, 36.0, 4], [30.5, 352.6, 10], [32.5, 51.7, 2], [121.7, 166.7, 6], [177.8, 88.7, 2], [424.3, 601.9, 2]], "BEB_cross_section_Å²": {"8 eV": 1.83, "10 eV": 2.73, "12 eV": 3.6, "15 eV": 4.59, "20 eV": 5.83, "30 eV": 7.26, "50 eV": 8.04, "70 eV": 7.89, "100 eV": 7.31, "200 eV": 5.6, "500 eV": 3.36, "1000 eV": 2.1}, "its_peak": {"eV": 53, "Å²": 8.04}, "BEB_rate_coefficient_for_Maxwellian_electrons_m³_per_s": {"kT = 2 eV": {"value": 4e-15, "with_the_methods'_highest_and_lowest_ionisation_energies": [3.4e-15, 4e-15]}, "kT = 3 eV": {"value": 1.2e-14, "with_the_methods'_highest_and_lowest_ionisation_energies": [1.1e-14, 1.2e-14]}, "kT = 5 eV": {"value": 3.6e-14, "with_the_methods'_highest_and_lowest_ionisation_energies": [3.3e-14, 3.6e-14]}, "kT = 10 eV": {"value": 9.8e-14, "with_the_methods'_highest_and_lowest_ionisation_energies": [9.3e-14, 9.8e-14]}}, "on_G₀W₀'s_levels": {"G₀W₀_levels_[binding_eV,kinetic_eV,electrons,make-up]": [[4.9, 13.9, 1, "98% Ga 4p"], [9.3, 28.6, 1, "71% Ga 4s"], [10.0, 31.5, 1, "61% Ga 4s, 28% N 2p"], [13.1, 34.6, 1, "66% N 2p, 27% Ga 4s"], [13.4, 31.1, 1, "57% N 2p, 37% Ga 4s"], [17.7, 36.9, 4, "65% N 2p, 32% H 1s"], [25.0, 355.2, 10, "100% Ga 3d"], [28.7, 50.2, 2, "60% N 2s, 35% H 1s"], [103.8, 165.7, 6, "100% Ga 3p", "DFT's"], [154.7, 88.0, 2, "100% Ga 3s", "DFT's"], [393.0, 601.4, 2, "100% N 1s", "DFT's"]], "BEB_cross_section_Å²": {"8 eV": 1.75, "10 eV": 2.57, "12 eV": 3.4, "15 eV": 4.42, "20 eV": 5.74, "30 eV": 7.33, "50 eV": 8.3, "70 eV": 8.22, "100 eV": 7.67, "200 eV": 5.97, "500 eV": 3.64, "1000 eV": 2.29}, "its_peak": {"eV": 56, "Å²": 8.33}, "BEB_rate_coefficient_for_Maxwellian_electrons_m³_per_s": {"kT = 2 eV": 3.8e-15, "kT = 3 eV": 1.2e-14, "kT = 5 eV": 3.5e-14, "kT = 10 eV": 9.7e-14}, "agreement": "Its first level, at 4.91 eV, is 1% above ωB97M-V's vertical ionisation energy without its spin–orbit shift. Its peak is 4% above that on Hartree–Fock's levels, and its rate at kT = 3 eV is 5% below theirs."}, "in_ωB97M-V": {"dipole_moment_D": 4.0, "mean_polarisability_Å³": 13.4}, "atoms_in_ωB97X-D3(BJ)_Å": "Ga 0.000 0.000 0.000; N -0.728 0.447 -2.297; H -1.722 0.646 -2.294; H -0.553 -0.317 -2.938; H -0.251 1.274 -2.641", "run_times": ["ωB97X-D3(BJ) relaxations of a neutral species, with its vibrations, and its single points in four functionals and with spin–orbit coupling, and its ions at that structure, its Hartree–Fock orbitals and its dipole in small fields, in PySCF (5 atoms): 221 s on 4 vCPUs (AMD EPYC).", "ωB97X-D3(BJ) single points of a neutral and its cation, with the neutral's Hartree–Fock orbitals and G0W0 levels, in PySCF (5 atoms): 23 s on 4 vCPUs (AMD EPYC)."]}